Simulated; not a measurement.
{"formula": "NbWSeS3", "space_group": "Pm", "property": "one free layer's structure and bands, and the energy to peel it off the crystal", "method": {"name": "r²SCAN+rVV10", "program": "dft", "known_error": "In our tests its exfoliation energies lay within the wide scatter of measurements for three crystals and 35% under the one measurement for a fourth, and of gapless layers only graphene has been compared, whose work function it put 0.3 eV too low."}, "notes": ["The layer is polar, so its work functions are for its lower face and then its upper one, by the heights in its structure.", "The layer's values leave out spin–orbit coupling.", "The shortest contact between the crystal's layers is Se–S.", "The layer was relaxed with about 14 Å of vacuum between its images, keeping its symmetry, and wasn't tested for distortions or unstable vibrations. Its cell is converged to about 0.3% by its stress, with any steps made between relaxations in fixed cells.", "The space group and the ground state are the bulk crystal's, as are the sizes of the errors in the later notes, though their warnings about the method hold for the layer too."], "caution": "Some of these results are doubtful; see the notes after them.", "values": {"exfoliation_energy_meV_per_Å2": 24.3, "exfoliation_energy_meV_per_atom": 76, "exfoliation_energy_from_a_better_stacking_meV_per_Å2": 24.7, "layer_band_gap_eV": 0.0, "layer_states_at_fermi_level_per_eV_per_atom": 0.39, "layer_work_function_eV": [5.77, 6.03], "layer_step_in_vacuum_level_eV": 0.26, "layer_magnetic_order": "none", "layer_thickness_between_outermost_nuclei_Å": 3.25, "layer_strain_when_freed_percent": 0.0, "layer_spacing_in_the_crystal_Å": 6.19, "shortest_contact_between_layers_Å": 3.52}, "structure": {"free_layer": {"layer_group_in_its_standard_setting": "pm11", "cell": {"a": 3.295, "b": 5.713, "gamma": 90.0}, "columns": ["element", "x", "y", "height_Å"], "atoms": [["Nb", 0.0, 0.0806, 0.065], ["W", 0.5, 0.5993, 0.052], ["Se", 0.0, 0.4284, -1.626], ["S", 0.5, 0.9198, -1.497], ["S", 0.0, 0.4297, 1.538], ["S", 0.5, 0.9187, 1.626]], "relaxed_in": "r²SCAN+rVV10"}, "bulk_crystal": {"cell": {"a": 5.713, "b": 3.295, "c": 6.476, "beta": 107.09}, "sites": [["Nb", "1a", 0, 0, 0], ["W", "1b", 0.4811, 0.5, 0.0006], ["Se", "1a", 0.7424, 0, 0.271], ["S", "1a", 0.5718, 0, 0.7607], ["S", "1b", 0.0772, 0.5, 0.747], ["S", "1b", 0.2454, 0.5, 0.2525]], "relaxed_in": "r²SCAN+rVV10", "starting_structure": "a calculated one, made by putting other elements into a structure from the Materials Project or the Crystallography Open Database and relaxing it with the learned potential PET-OMat"}}, "ground_state": {"method": "r²SCAN+rVV10", "program": "dft", "energy_above_hull_meV_per_atom": 27, "magnetic_order": "none"}, "notes_on_the_results": {"notes": ["By an estimate from runs of rigid layers, the crystal would gain 0.4 meV/Å² by sliding its layers to another stacking."]}, "run_times": {"this_property": ["r²SCAN+rVV10 single point, 9 runs (6 atoms): from 14 s (170 k-points, spin-polarised, cell with vacuum) to 31 s (1,870 k-points) on 16 vCPUs (AMD EPYC), summing to 3.1 min.", "r²SCAN+rVV10 single point, 2 runs (6 atoms, 170 k-points, cell with vacuum): 19 to 21 s each on 4 vCPUs (AMD EPYC).", "r²SCAN+rVV10 relaxation in a fixed cell, 3 runs (6 atoms, 170 k-points, cell with vacuum, 4 steps): 10 to 14 s each on 16 vCPUs (AMD EPYC), summing to 36 s.", "r²SCAN+rVV10 single point with band energies (6 atoms, 170 k-points, bands at 198 k-points, cell with vacuum): 12 s on 16 vCPUs (AMD EPYC).", "Together these used 65 vCPU-minutes."]}}